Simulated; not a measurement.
{"formula": "YPS4", "space_group": "P-1", "property": "lattice thermal conductivity", "of": {"temperature_K": 600}, "method": {"name": "the phonons' Boltzmann equation with three-phonon, four-phonon and isotope scattering, and wave-like tunnelling between branches, on forces from r²SCAN+rVV10", "program": "The DFT code, phono3py 4.13 and FourPhonon 1.3, with our own scripts for the force constants", "known_error": "In our test of r²SCAN+rVV10 near 300 K on 14 crystals of layers or chains, and none of molecules, it was typically a factor of 1.4 from the measured value, and mostly too high."}, "notes": ["The crystal is taken as perfectly ordered, and any mixing of its elements on one kind of site, as in a solid solution, would usually lower the conductivity, and greatly if their masses differ widely.", "The conductivity is a mean over directions, for the perfect lattice as it is at 0 K, whether or not that survives to this temperature.", "The force constants were fitted to the forces in 142 randomly displaced supercells, with Born charges found by perturbation theory with r²SCAN.", "Across weak bonds the value is the least sure: in three layered crystals, other random supercells moved it by 11 to 24%, and the ratio of the best direction to the worst by up to 37%.", "The strongest bonds set the cubic forces' share, which says little of a loosely held atom.", "The carriers' medians are weighted by the heat that each mode carries, and that of the free path needn't be the product of the other two. These medians follow whichever modes still carry the heat, so more scattering can raise them.", "The carriers' speed along a direction is only its part that way, and the figures that name no direction are of the mean.", "Branches are counted from the lowest at each wavevector.", "The phonons' mesh has 729 wavevectors, and a listed mode's share of the heat is that of all its equivalent wavevectors together. The modes nearest Γ also stand for the longer waves that the mesh misses, so their shares, and those of the lowest frequencies, depend on the mesh.", "Tunnelling between branches is in the conductivity, and is left out of the shares of the heat and of the medians.", "An element's sites are numbered in the order in which the structure lists them.", "Wavevectors q are in the reciprocal axes of the conventional cell.", "The remaining notes are on the crystal's structure and ground state.", "The gap in r²SCAN+rVV10 is typically 20 to 30% too narrow, by our tests."], "caution": "Some of these results are doubtful; see the notes after them.", "values": {"conductivity_W_per_m_K": 1.2, "conductivity_by_axis_W_per_m_K": {"a": 1.7, "b": 1.3, "c": 0.47}, "principal_conductivities_W_per_m_K": [0.47, 1.2, 1.8], "isotopically_pure_conductivity_W_per_m_K": 1.2, "conductivity_in_100_nm_grains_W_per_m_K": 0.99, "conductivity_by_axis_within_one_100_nm_grain_W_per_m_K": {"a": 1.4, "b": 1.1, "c": 0.38}, "frequency_below_which_heat_is_carried_in_100_nm_grains_cm-1": {"50%": 41, "90%": 161}, "percent_of_heat_by_the_lowest_three_branches_in_100_nm_grains": 78, "lattice_thermal_diffusivity_mm2_per_s": 0.7, "isochoric_heat_capacity_MJ_per_m3_K": 1.68, "heat_carriers": {"median_free_path_nm": 13, "median_speed_km_per_s": 2.1, "median_lifetime_ps": 5.7, "percent_of_heat_capacity_that_carries_half_the_heat": 1.1}, "heat_carriers_along_the_best_direction": {"median_speed_km_per_s": 2.0, "median_lifetime_ps": 5.3, "percent_of_heat_capacity_that_carries_half_the_heat": 0.72}, "heat_carriers_along_the_worst_direction": {"median_speed_km_per_s": 1.3, "median_lifetime_ps": 11, "percent_of_heat_capacity_that_carries_half_the_heat": 0.19}, "frequency_below_which_heat_is_carried_cm-1": {"50%": 38, "90%": 132}, "percent_of_heat_by_frequency_cm-1": {"0 to 25": 19, "25 to 50": 49, "50 to 75": 15, "75 to 100": 5, "100 to 125": 2, "125 to 150": 1, "150 to 175": 2, "175 to 200": 2, "200 to 225": 1, "over 225": 4}, "percent_of_heat_by_branch": {"1": 22, "2": 28, "3": 32, "4": 4, "5": 2, "6": 1, "7 to 36": 11}, "modes_that_carry_the_most_heat": [{"branch": 3, "at": "q = (1/9, 0, 0)", "equivalent_wavevectors": 2, "frequency_cm-1": 30, "speed_km_per_s": 5.0, "lifetime_ps": 20, "percent_of_heat": 3.8}, {"branch": 3, "at": "q = (1/9, 0, 1/9)", "equivalent_wavevectors": 2, "frequency_cm-1": 30, "speed_km_per_s": 4.2, "lifetime_ps": 18, "percent_of_heat": 2.1}, {"branch": 3, "at": "q = (0, 1/9, 0)", "equivalent_wavevectors": 2, "frequency_cm-1": 26, "speed_km_per_s": 4.3, "lifetime_ps": 15, "percent_of_heat": 2.0}, {"branch": 3, "at": "q = (0, 0, 1/9)", "equivalent_wavevectors": 2, "frequency_cm-1": 15, "speed_km_per_s": 2.8, "lifetime_ps": 34, "percent_of_heat": 1.9}, {"branch": 3, "at": "q = (1/9, 0, −1/9)", "equivalent_wavevectors": 2, "frequency_cm-1": 35, "speed_km_per_s": 4.6, "lifetime_ps": 12, "percent_of_heat": 1.5}, {"branch": 3, "at": "q = (0, 1/9, 1/9)", "equivalent_wavevectors": 2, "frequency_cm-1": 28, "speed_km_per_s": 3.9, "lifetime_ps": 14, "percent_of_heat": 1.4}, {"branch": 3, "at": "q = (1/9, −1/9, 0)", "equivalent_wavevectors": 2, "frequency_cm-1": 40, "speed_km_per_s": 4.6, "lifetime_ps": 9.8, "percent_of_heat": 1.2}, {"branch": 1, "at": "q = (0, 0, 1/9)", "equivalent_wavevectors": 2, "frequency_cm-1": 8, "speed_km_per_s": 1.8, "lifetime_ps": 52, "percent_of_heat": 1.2}], "heat_capacity_weighted_anharmonic_linewidth_percent_of_frequency": 4.0, "cubic_forces_at_classical_thermal_displacements_percent_of_harmonic": 23, "four_phonon_percent_of_heat_carrying_phonons_scattering": 15, "tunnelling_percent_of_conductivity": 15}, "structure": {"cell": {"a": 6.401, "b": 6.51, "c": 6.852, "alpha": 86.93, "beta": 87.51, "gamma": 84.22}, "sites": [["Y", "2i", 0.2093, 0.2118, 0.0658], ["P", "2i", 0.302, 0.7589, 0.7957], ["S", "2i", 0.0951, 0.0162, 0.7389], ["S", "2i", 0.1168, 0.523, 0.7635], ["S", "2i", 0.3796, 0.7694, 0.085], ["S", "2i", 0.4403, 0.2582, 0.3804]], "relaxed_in": "r²SCAN+rVV10", "starting_structure": "a calculated one from the Alexandria database"}, "ground_state": {"method": "r²SCAN+rVV10", "program": "dft", "energy_above_hull_meV_per_atom": 15, "magnetic_order": "none"}, "notes_on_the_results": {"notes": ["The direction of the lowest principal value lies 3° from c.", "The conductivity would be 17% higher without four-phonon scattering, and 1% lower in the relaxation-time approximation.", "Our own correction for the longest sound waves, which phono3py's mesh samples poorly, gives 10% of the conductivity.", "The grains' walls are taken to scatter every phonon. The conductivity in grains includes 0.17 W/(m K) of tunnelling, which was calculated again with the walls' scattering added to the modes' widths. The values by axis within one grain include tunnelling.", "Tunnelling isn't calculated again for the mean values without four-phonon scattering and with one isotope of each element, but is held at 0.17 W/(m K).", "By the fitted force constants, the lowest optical mode at Γ is 89 cm⁻¹, with 72% of its kinetic energy on S (46% on S4 and 12% on S1) and 26% on Y; and the lowest mode of the waves that double the cell, at q = (0, 0, 1/2), is 23 cm⁻¹, moving the atoms mostly along b, with 45% of its kinetic energy on Y, 45% on S (15% on S2 and 13% on S1) and 11% on P. Under 40 cm⁻¹ the fit can be off by tens of cm⁻¹, and can hide a weak instability. A mode can be low because its atoms are heavy, so these shares needn't show which atom is held most loosely.", "At 600 K its phonons are strongly damped. Heat then also shifts their frequencies, which is left out, and can change the value by a third or more.", "A separate calculation of its harmonic spectrum, by frozen waves, found no imaginary mode at its own wavevectors.", "The remaining notes are on the crystal's structure and ground state.", "The crystal lies 15 meV per atom above another structure of this formula, a measured one (COD 1536859) in space group I4_1/acd."]}, "run_times": {"this_property": ["Drawing of randomly displaced supercells: 2 s on 4 vCPUs (Intel Xeon).", "r²SCAN+rVV10 single point, 146 runs: from 6 s (48 atoms, 4 k-points) to 20 s (60 atoms, 12 k-points) on 16 vCPUs, summing to 24 min.", "r²SCAN DFPT permittivity and Born charges with their ground state (12 atoms, 60 k-points, further k-points of its own for the field's response): 27 s on 16 vCPUs (AMD EPYC).", "phono3py and FourPhonon, phonon Boltzmann transport with three-phonon scattering and randomly sampled four-phonon processes, after a fit of force constants to given forces (12 atoms, 729 three-phonon q-points): 12 min on 16 vCPUs (AMD EPYC).", "Together these used 9.9 vCPU-hours."]}}